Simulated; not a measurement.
{"formula": "CoNi2Al4", "space_group": "R-3m", "property": "relaxed structure and formation energy", "method": {"name": "r²SCAN", "program": "dft", "known_error": "On alloys and other crystals with few anions or none in our tests, it missed measured formation enthalpies by 0.05 eV per atom and volumes by 1.5% on average. Its competing phases and elements may have used any of our builds. Put on one zero, their energies agreed within 0.13 meV per atom in nine of ten, but about one magnetic run in fifty ended in another state."}, "notes": ["A learned potential took the relaxation's first steps, and DFT finished it. No distortion of lower symmetry was looked for, except any that an order of spins or orbitals brings, so the crystal may be unstable against one.", "The hull is built from a list of measured and predicted phases of these elements, in the same method. Most of those were relaxed by a learned potential and then loosely by DFT, which in a few left the potential's cell as it was.", "In our tests the cohesive energies of 22 transition metals missed by 0.4 eV per atom on average, and a compound carries its elements' errors in proportion.", "The states at the Fermi level are averaged over about 0.1 eV.", "A label such as Al1 counts that element's sites, in the structure's order.", "The formation energy is relative to ferromagnetic fcc Co (lower in r²SCAN than its usual form), ferromagnetic fcc Ni and fcc Al.", "Our list of phases has no other structure of this formula, so none was compared.", "r²SCAN puts the magnetic metals Cr, Fe and Co too low in energy beside many of their compounds, so one that has been made can seem unstable, most of all where that element is among its competing phases. In our tests, the formation energies of CoSb, Co₂P, Zr₂Co, HfCo₂, FeGe, FeSi and Cr₃Si lay about 0.1 to 0.2 eV per atom above measured ones, but those of Pt's alloys with Cr or Fe (CrPt₃, FePt, FePt₃ and Fe₃Pt) lay about as far below."], "values": {"formation_energy_eV_per_atom": -0.606, "energy_above_hull_meV_per_atom": 4, "cohesive_energy_eV_per_atom": 4.66, "band_gap_eV": 0.0, "states_at_fermi_level_per_eV_per_atom": 0.18, "unenhanced_sommerfeld_coefficient_mJ_per_K2_per_mol_of_atoms": 0.43, "density_g_per_cm3": 5.26, "volume_Å3_per_atom": 12.82, "magnetic_order": "none", "dimensions_of_bonding": 3, "is_polar": false, "nearest_neighbours_Å": {"Ni–Al": 2.41, "Co–Al": 2.47}, "neighbours": {"Co": "8 Al (6 at 2.47 and 2 at 2.48 Å) and 6 Ni at 2.78 Å", "Ni": "8 Al at 2.41 to 2.49 Å and 3 Co at 2.78 Å", "Al1": "4 Ni (1 at 2.44 and 3 at 2.49 Å), 1 Co at 2.48 Å and 6 Al (3 at 2.75 and 3 at 2.82 Å)", "Al2": "4 Ni (3 at 2.41 and 1 at 2.42 Å), 3 Co at 2.47 Å and 6 Al (3 at 2.82 and 3 at 2.90 Å)"}, "shortest_distances_of_other_pairs_Å": {"Ni–Ni": 3.86}, "lowest_mixture_of_other_formulas": [{"formula": "Ni2Al3", "space_group": "P-3m1", "share_of_atoms": 0.714, "formation_energy_eV_per_atom": -0.64, "structure_is_from": "the Materials Project"}, {"formula": "CoAl", "space_group": "Pm-3m", "share_of_atoms": 0.286, "formation_energy_eV_per_atom": -0.537, "structure_is_from": "the Materials Project"}], "energy_above_that_mixture_meV_per_atom": 4}, "structure": {"cell": {"a": 4.003, "c": 19.397}, "sites": [["Co", "3a", 0, 0, 0], ["Ni", "6c", 0, 0, 0.2537], ["Al", "6c", 0, 0, 0.128], ["Al", "6c", 0, 0, 0.3783]], "relaxed_in": "r²SCAN", "before_relaxation": {"source": "a calculated one from the Alexandria database", "space_group": "R-3m", "cell": {"a": 4.043, "c": 19.545}, "sites": [["Co", "3a", 0, 0, 0], ["Ni", "6c", 0, 0, 0.2534], ["Al", "6c", 0, 0, 0.1282], ["Al", "6c", 0, 0, 0.3784]]}}, "notes_on_the_results": {"notes": ["The relaxed crystal is itself among the listed phases, one from Alexandria.", "No lower state came from starting with parallel or opposed spins."]}, "run_times": {"relaxation_and_ground_state": ["The learned potential PET-OMat, first guess at the structure, which DFT may not use (7 atoms): 10 s on 4 vCPUs (AMD EPYC).", "r²SCAN single point, 7 runs: from 6 s (7 atoms, 392 k-points, light settings) to 14 s (7 atoms, 1,323 k-points) on 4 vCPUs (AMD EPYC), summing to 67 s.", "r²SCAN single point, 2 runs (14 atoms, 196 k-points, spin-polarised, light settings): 11 s each on 16 vCPUs (AMD EPYC).", "r²SCAN relaxation (7 atoms, 500 k-points, 5 steps): 13 s on 4 vCPUs (AMD EPYC).", "r²SCAN single point with band energies (7 atoms, 500 k-points, bands at 264 k-points): 14 s on 4 vCPUs (AMD EPYC).", "Together these used 13 vCPU-minutes."]}}